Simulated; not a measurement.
{"material": "amorphous B₄₅Si₃₉H₁₆ at 1.946 g/cm³", "family": "covalent amorphous films", "design": {"base": "B", "second": "H", "second_percent": 16, "third": "Si", "third_percent": 39, "fourth": null, "fourth_percent": 0, "packing": 86}, "nominal_atomic_percent": {"B": 45.0, "H": 16.0, "Si": 39.0}, "method": "One cell of this glass, which learned potentials quenched from the melt and DFT then relaxed. One cell's values scatter about the glass's. Springs hindered gas molecules from forming while it was hot, and where there is Si they also hinder any O from bonding to C or H. The density is an input. So fast a quench leaves far more dangling bonds than a real film has, and the composition may really crystallise or unmix. VASP then calculated the cells in r²SCAN+rVV10 at one k-point, without spin. A cell counts as relaxed if no force is over 0.15 eV/Å. A learned potential proposes how the ions follow a strain or a field, and directions in which it slides are pinned. That can leave one cell's modulus a fifth too high. The moduli are Voigt's averages, an upper bound. Neighbours are counted within 0.4 Å of the sum of their covalent radii but not across four-membered rings, and their means are over the atoms other than hydrogen. The mean bond length averages each kind of bond's median, and leaves out bonds to hydrogen. The formation energy is from the elements' crystals and molecules, whose runs had their own cutoff and k-meshes, with no correction. The electrons' responses are plain r²SCAN's. The spectrum is of independent electrons on a finer mesh, with the empty bands raised by HSE06's shift. The index is at 633 nm, from ε∞ in a finite field, with that spectrum's dispersion. A defect's absorption can pull a cell's index below √ε∞.", "check_against_measurements": {"summary": "Against measurements on deposited films, at their measured densities, this method's mean error, and its root-mean-square error in a change, were: Young's modulus 15% high and 31% (9 cases, and 4 with no value); index 31% high and 76% (10 cases, and 7 with no value); dielectric constant κ 4% low and 23% (13 cases, and 1 with no value). Over amorphous materials of all sorts, they were 1% high and 2% for 50 bond lengths, and 1% high and 13% for 53 coordination numbers. The index did no better than predicting no change. No formation energy or thermal conductivity was compared.", "properties": {"Young's modulus": {"bar": "missed, with an error in a change of 31%, against a bar of 22% and 143% for predicting no change", "least_change_taken_as_resolved": "37%"}, "dielectric constant κ": {"bar": "missed, with an error in a change of 23%, against a bar of 15% and 40% for predicting no change", "least_change_taken_as_resolved": "27%"}, "mean bond length": {"bar": "missed, with an error in a change of 2.7% among films, against a bar of 2% and 22% for predicting no change", "least_change_taken_as_resolved": "4%"}, "mean coordination number": {"bar": "missed, with an error in a change of 13% (15% among films), against a bar of 10% and 69% for predicting no change", "least_change_taken_as_resolved": "17%"}}, "failed": {"refractive index": "an error in a change of 76%, against a bar of 3.5% and 18% for predicting no change"}}, "atoms_in_the_cell": {"B": 50, "H": 18, "Si": 44}, "density_g_per_cm3": 1.946, "youngs_modulus_gpa": 97.181, "mean_coordination": 5.053, "mean_bond_length_angstrom": 2.014, "formation_energy_ev_per_atom": 0.193, "pressure_gpa": -2.529, "bulk_modulus_gpa": 60.987, "shear_modulus_gpa": 39.363, "failures": [], "structure_from_the_learned_potential": {"cubic_cell_side_angstrom": 11.526, "positions_angstrom": {"B": [[3.371, 2.958, 9.324], [7.928, 7.086, 1.726], [3.11, 10.629, 10.306], [9.708, 9.258, 9.273], [7.144, 6.148, 2.969], [9.013, 3.49, 2.414], [1.839, 10.968, 9.106], [4.205, 8.769, 5.725], [9.124, 7.44, 7.07], [10.28, 5.578, 0.587], [3.834, 2.02, 7.95], [3.775, 10.219, 2.597], [2.587, 9.061, 1.826], [9.442, 9.009, 6.318], [10.998, 5.466, 2.169], [0.334, 8.056, 7.641], [3.887, 0.508, 11.073], [2.657, 0.6, 7.712], [9.785, 6.853, 1.885], [11.125, 9.48, 6.69], [10.019, 5.899, 3.663], [8.798, 4.343, 0.761], [4.66, 1.596, 9.64], [0.538, 10.302, 3.456], [3.472, 10.568, 8.574], [10.578, 6.862, 7.862], [10.732, 7.792, 6.346], [4.184, 8.716, 1.742], [2.155, 2.339, 8.216], [8.246, 5.757, 4.258], [7.324, 5.351, 1.424], [8.557, 8.941, 7.894], [10.409, 3.997, 1.412], [10.941, 7.891, 9.232], [1.26, 1.057, 8.959], [1.012, 8.881, 2.609], [4.672, 11.236, 9.719], [1.54, 7.5, 3.611], [1.835, 2.396, 9.949], [10.531, 4.132, 3.151], [3.343, 2.122, 10.834], [9.076, 4.282, 4.019], [8.62, 6.086, 0.48], [9.793, 10.198, 7.697], [2.031, 0.652, 10.632], [1.984, 10.4, 2.575], [4.411, 0.465, 8.201], [8.66, 7.172, 3.314], [7.549, 4.431, 3.134], [9.242, 7.596, 8.825]], "H": [[1.572, 3.014, 7.419], [5.762, 2.022, 9.817], [3.704, 4.101, 9.335], [0.086, 1.082, 8.733], [8.443, 3.609, 11.418], [5.708, 10.678, 9.901], [1.252, 0.463, 0.001], [8.799, 2.317, 2.379], [9.053, 3.639, 5.024], [5.326, 0.391, 7.325], [4.404, 2.529, 7.035], [8.684, 4.957, 9.455], [1.48, 7.735, 7.537], [7.726, 0.27, 0.371], [10.835, 5.698, 7.931], [9.502, 11.348, 7.615], [1.008, 3.111, 10.424], [11.076, 3.153, 0.901]], "Si": [[7.715, 6.351, 6.137], [5.254, 7.79, 0.287], [0.296, 10.839, 5.387], [3.133, 8.867, 11.348], [4.145, 10.452, 4.688], [4.82, 4.557, 5.298], [2.327, 6.794, 10.595], [8.207, 10.994, 3.328], [7.681, 1.159, 4.944], [3.844, 6.769, 8.692], [11.037, 8.337, 1.244], [2.954, 5.46, 0.877], [8.229, 6.284, 9.972], [6.286, 3.025, 4.01], [0.148, 9.798, 8.672], [10.517, 0.031, 3.218], [2.496, 4.239, 4.277], [8.388, 8.918, 4.476], [6.603, 9.323, 7.414], [2.991, 5.646, 6.657], [2.88, 7.467, 5.143], [6.146, 5.094, 7.271], [0.902, 4.816, 5.936], [2.393, 1.909, 3.922], [5.899, 5.803, 9.489], [6.254, 8.18, 5.343], [4.676, 0.128, 1.448], [10.27, 1.223, 5.22], [7.358, 8.727, 0.668], [6.162, 11.166, 5.979], [1.417, 5.653, 2.665], [9.43, 9.29, 11.258], [2.425, 0.292, 5.696], [4.031, 3.414, 0.746], [3.499, 7.033, 2.637], [11.504, 6.905, 10.923], [0.045, 3.099, 4.566], [5.606, 5.21, 0.264], [6.951, 10.956, 1.345], [1.084, 0.62, 2.345], [5.397, 6.436, 3.959], [4.294, 8.918, 7.732], [4.519, 2.147, 2.656], [11.482, 6.695, 4.847]]}}, "structure_relaxed_by_dft": {"cubic_cell_side_angstrom": 11.526, "positions_angstrom": {"B": [[3.371, 2.969, 9.343], [7.923, 7.129, 1.741], [3.16, 10.6, 10.296], [9.738, 9.271, 9.266], [7.113, 6.183, 2.979], [8.963, 3.483, 2.445], [1.866, 10.982, 9.073], [4.226, 8.709, 5.715], [9.149, 7.456, 7.063], [10.233, 5.595, 0.606], [3.873, 2.011, 7.973], [3.812, 10.221, 2.598], [2.631, 9.036, 1.843], [9.456, 9.032, 6.305], [10.916, 5.47, 2.187], [0.36, 8.054, 7.624], [3.902, 0.505, 11.079], [2.668, 0.611, 7.705], [9.756, 6.876, 1.875], [11.155, 9.484, 6.679], [9.972, 5.89, 3.679], [8.715, 4.349, 0.804], [4.684, 1.569, 9.64], [0.546, 10.338, 3.416], [3.518, 10.526, 8.596], [10.598, 6.873, 7.856], [10.75, 7.801, 6.336], [4.227, 8.678, 1.751], [2.196, 2.384, 8.239], [8.241, 5.79, 4.262], [7.279, 5.398, 1.427], [8.586, 8.961, 7.896], [10.329, 3.984, 1.423], [10.977, 7.888, 9.231], [1.297, 1.053, 8.945], [1.03, 8.89, 2.581], [4.691, 11.186, 9.709], [1.517, 7.499, 3.59], [1.854, 2.41, 9.933], [10.483, 4.136, 3.168], [3.375, 2.1, 10.844], [9.021, 4.282, 4.041], [8.571, 6.091, 0.469], [9.829, 10.211, 7.701], [2.057, 0.634, 10.583], [2.0, 10.417, 2.561], [4.428, 0.466, 8.206], [8.638, 7.189, 3.313], [7.526, 4.444, 3.108], [9.259, 7.6, 8.827]], "H": [[1.617, 3.061, 7.452], [5.786, 1.994, 9.827], [3.709, 4.113, 9.358], [0.123, 1.091, 8.713], [8.341, 3.608, 11.471], [5.738, 10.634, 9.898], [1.254, 0.42, 11.438], [8.744, 2.303, 2.422], [8.982, 3.628, 5.047], [5.359, 0.396, 7.342], [4.439, 2.559, 7.07], [8.631, 4.956, 9.436], [1.512, 7.725, 7.499], [7.762, 0.319, 0.359], [10.833, 5.699, 7.923], [9.552, 11.37, 7.647], [1.029, 3.118, 10.425], [10.991, 3.152, 0.882]], "Si": [[7.736, 6.359, 6.144], [5.275, 7.791, 0.236], [0.342, 10.813, 5.362], [3.179, 8.843, 11.33], [4.142, 10.421, 4.694], [4.875, 4.574, 5.355], [2.318, 6.76, 10.655], [8.231, 10.997, 3.296], [7.699, 1.144, 4.937], [3.769, 6.692, 8.693], [11.018, 8.36, 1.237], [2.872, 5.395, 0.965], [8.211, 6.298, 9.966], [6.249, 3.038, 4.001], [0.176, 9.792, 8.658], [10.528, 0.095, 3.159], [2.384, 4.248, 4.313], [8.416, 8.945, 4.453], [6.615, 9.33, 7.48], [2.897, 5.585, 6.592], [2.899, 7.418, 5.064], [6.272, 4.968, 7.266], [0.754, 4.846, 5.991], [2.391, 1.913, 3.94], [5.889, 5.763, 9.448], [6.336, 8.217, 5.427], [4.69, 0.135, 1.452], [10.3, 1.203, 5.225], [7.35, 8.763, 0.667], [6.16, 11.139, 5.981], [1.314, 5.66, 2.626], [9.415, 9.308, 11.256], [2.45, 0.299, 5.7], [4.06, 3.422, 0.746], [3.515, 6.987, 2.607], [11.502, 6.897, 10.929], [0.032, 3.115, 4.594], [5.608, 5.231, 0.237], [6.979, 10.998, 1.321], [1.075, 0.659, 2.244], [5.379, 6.488, 4.05], [4.296, 8.85, 7.736], [4.494, 2.143, 2.668], [11.451, 6.702, 4.828]]}}, "run_times": ["melt and quenches on learned NEPs in LAMMPS, and an anneal on PET-MAD-S 1.6, 6 runs (111 to 115 atoms): 2,861 to 4,503 s each on 4 vCPUs (AMD EPYC, Intel Xeon).", "r²SCAN+rVV10 relaxation in VASP, 6 runs (111 to 115 atoms): 261 to 545 s each on 16 vCPUs (AMD EPYC, Intel Xeon).", "r²SCAN response to a field in VASP, 3 runs (111 to 115 atoms): 757 to 1,214 s each on 16 vCPUs (AMD EPYC, Intel Xeon).", "r²SCAN+rVV10 force constants in VASP, 3 runs (111 to 115 atoms): 548 to 654 s each on 16 vCPUs (AMD EPYC).", "r²SCAN+rVV10 elastic constants in VASP, 6 runs (111 to 115 atoms): 601 to 1,308 s each on 16 vCPUs (AMD EPYC, Intel Xeon).", "HSE06 levels in VASP, 4 runs (111 to 115 atoms): 51 to 81 s each on 16 vCPUs (AMD EPYC, Intel Xeon).", "r²SCAN optical spectrum in VASP, 4 runs (111 to 115 atoms): 202 to 367 s each on 16 vCPUs (AMD EPYC, Intel Xeon).", "r²SCAN response to a field in VASP (again, by damped steps, as the Born charges had missed their sum rule) (115 atoms): 4,133 s on 16 vCPUs (AMD EPYC).", "r²SCAN response to a field in VASP, with no result: 31 s on 16 vCPUs (Intel Xeon)."]}